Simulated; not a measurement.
{"formula": "Ag3(PF6)Br2", "space_group": "C2/m", "property": "electric field gradients and quadrupole couplings", "method": {"name": "r²SCAN", "program": "dft", "known_error": "In our tests on 74 crystals, 83 quadrupole couplings of various elements lay typically 10% from the measured ones, and within 25% four times in five, though small ones can be far off."}, "notes": ["The gradients are for atoms at rest. Vzz is the tensor's principal value of largest size. A coupling is the size of eQVzz/h, for the isotope's tabulated quadrupole moment Q (Stone, IAEA, INDC(NDS)-0833, 2021). A site's number counts its element's sites in the structure's order.", "The remaining notes are on the crystal's structure and ground state.", "r²SCAN puts Cu's and Ag's filled d levels too high, so such a compound's gap is typically 1 to 2 eV too narrow, and can close."], "values": {"sites": {"Ag1": {"Vzz_1e21_V_per_m2": -12.4, "asymmetry": 0.52}, "Ag2": {"Vzz_1e21_V_per_m2": -11.9, "asymmetry": 0.24}, "P": {"Vzz_1e21_V_per_m2": -0.49, "asymmetry": 0.28}, "Br": {"Vzz_1e21_V_per_m2": 15.5, "asymmetry": 0.11, "Vzz_axis": "at 43° to its shortest bond (to Ag)", "isotope": "79Br", "quadrupole_coupling_size_MHz": 116, "highest_NQR_line_MHz": 58.0}, "F1": {"Vzz_1e21_V_per_m2": 18.9, "asymmetry": 0.01}, "F2": {"Vzz_1e21_V_per_m2": 19.1, "asymmetry": 0.09}}}, "structure": {"cell": {"a": 13.484, "b": 6.785, "c": 4.58, "beta": 92.04}, "sites": [["Ag", "2a", 0, 0, 0], ["Ag", "4f", 0.25, 0.25, 0.5], ["P", "2d", 0, 0.5, 0.5], ["Br", "4i", 0.1894, 0, 0.1037], ["F", "4i", 0.4087, 0, 0.7182], ["F", "8j", 0.0554, 0.3306, 0.695]], "relaxed_in": "r²SCAN", "starting_structure": "a calculated one from the Alexandria database"}, "ground_state": {"method": "r²SCAN", "program": "dft", "energy_above_hull_meV_per_atom": 0, "magnetic_order": "none"}, "notes_on_the_results": {"notes": ["By Löwdin's projections, Br's p orbital along the axis of Vzz holds 1.76 electrons, and the two across it 1.86 each on average. These counts move charge from anions to cations, so they compare only between sites with like neighbours, and to about 0.03 electron. In our tests an imbalance of under 0.2 electron followed the gradient poorly."]}, "run_times": {"this_property": ["r²SCAN single point with electric field gradients (12 atoms, 192 k-points): 25 s on 4 vCPUs (Intel Xeon).", "r²SCAN single point (12 atoms, 192 k-points): 36 s on 4 vCPUs (Intel Xeon).", "Together these used 4.1 vCPU-minutes."]}}